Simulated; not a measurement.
{"formula": "PtCu6Au3", "space_group": "P2_1/m", "property": "Bader charges", "method": {"name": "r²SCAN, with Bader's analysis of the density", "program": "our DFT code", "known_error": "In our tests on over 100 crystals, our DFT code's and VASP's mean charges of an element differed by 0.01 e in the median, and by about 0.3 e at most, in perchlorates, where our DFT code's match a calculation with all the electrons."}, "notes": ["Sites are numbered by element in the order of the structure's list, and are given only where an element's atoms differ by 0.05 e or more.", "A Bader charge is not an oxidation state: in a salt it's usually smaller, and in an alloy it also counts how the atoms share the space.", "Our own script averages the atoms' charges, and gives any maximum of the density on a bond between two like atoms of a non-metal or metalloid to those atoms.", "Electrons between the atoms, as in an electride, count as an atom's unless the density has a maximum there.", "The values leave out spin–orbit coupling."], "values": {"mean_charges_e": {"Pt": -0.49, "Cu": 0.29, "Au": -0.41}, "charges_of_unlike_sites_e": {"Cu1": 0.33, "Cu2": 0.26, "Cu3": 0.29, "Cu4": 0.21, "Cu5": 0.32, "Cu6": 0.32, "Au1": -0.39, "Au2": -0.51, "Au3": -0.34}, "mean_basin_volumes_Å3": {"Pt": 17.3, "Cu": 11.0, "Au": 18.0}}, "structure": {"cell": {"a": 7.141, "b": 4.41, "c": 9.395, "beta": 111.55}, "sites": [["Pt", "2e", 0.1131, 0.25, 0.0741], ["Cu", "2e", 0.1161, 0.25, 0.5742], ["Cu", "2e", 0.3113, 0.25, 0.3686], ["Cu", "2e", 0.5019, 0.25, 0.1794], ["Cu", "2e", 0.5106, 0.25, 0.6727], ["Cu", "2e", 0.7146, 0.25, 0.964], ["Cu", "2e", 0.9011, 0.25, 0.7761], ["Au", "2e", 0.3273, 0.25, 0.877], ["Au", "2e", 0.7044, 0.25, 0.4791], ["Au", "2e", 0.9157, 0.25, 0.2781]], "relaxed_in": "r²SCAN", "starting_structure": "a calculated one from the Alexandria database"}, "ground_state": {"method": "r²SCAN", "program": "our DFT code", "energy_above_hull_meV_per_atom": 27, "magnetic_order": "none"}, "run_times": {"this_property": ["Our DFT code, r²SCAN single point with Bader charges (20 atoms, 324 k-points): 76 s on 16 vCPUs (Intel Xeon)."]}}